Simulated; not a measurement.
{"formula": "C10H16N2O8Pd", "space_group": "P1", "property": "orbital make-up of the electronic states", "method": {"name": "r²SCAN+rVV10, with Löwdin's projections of the states", "program": "our DFT code", "known_error": "In our tests on 61 crystals, our DFT code and VASP agreed within 0.05 eV on a centre and 1 point on a share nine times in ten, but another choice of orbitals often changes a share by 10 to 60% of itself, and typically moves a centre by 0.1 eV, or by 0.3 for an early metal's d and 0.7 for a metal's p."}, "notes": ["Our DFT code projects the states on free atoms' orbitals, made orthogonal by Löwdin's method, and our own script averages over energy, so counts and shares are approximate.", "A shell's centre is the mean energy of the middle 80% of its filled states, over all its element's atoms, and its marks are the means around their 10% and 90% points. Its count includes its share of the bonds, so a formally empty shell has one too.", "Energies are from the valence-band top, and states are counted down to −12 eV. A shell may have gaps between its marks, so its centre is a mean and needn't be a level. Weight in a distant band can pull a mark far out, and the centre too.", "The shares of the highest filled and the lowest empty state are means over any states that are degenerate with them. Those within 0.3 eV can differ, since a flatter band nearby can outweigh that state.", "The rest of the states lies in shells that aren't named, such as most elements' outer s, or in no orbital, as between the atoms. Most metals' empty p shells aren't projected on, so their neighbours' counts and shares take in part of that weight.", "The remaining notes are on the crystal's structure and ground state.", "In a crystal of molecules, the gap in r²SCAN+rVV10 was typically 35 to 45% narrower than by G₀W₀ in our tests."], "caution": "Some of these results are doubtful; see the notes after them.", "structure": {"cell": {"a": 4.812, "b": 5.112, "c": 13.15, "alpha": 92.73, "beta": 100.62, "gamma": 104.94}, "sites": [["N", "1a", 0.0037, 0.0105, 0.0021], ["N", "1a", 0.1488, 0.4151, 0.8167], ["H", "1a", -0.0354, 0.2576, 0.7871], ["H", "1a", 0.0959, 0.8152, 0.1345], ["H", "1a", 0.1813, 0.1771, 0.0286], ["H", "1a", 0.2655, 0.8567, 0.5621], ["H", "1a", 0.2997, 0.3356, 0.8607], ["H", "1a", 0.3075, 0.4067, 0.3458], ["H", "1a", 0.4212, 0.4268, 0.7059], ["H", "1a", 0.5506, 0.1717, 0.4612], ["H", "1a", 0.5843, 0.0716, 0.12], ["H", "1a", 0.6195, 0.7242, 0.2502], ["H", "1a", 0.8379, 0.0829, 0.9636], ["H", "1a", 0.8821, 0.647, 0.6682], ["H", "1a", 0.9488, 0.2504, 0.1748], ["H", "1a", 0.8954, 0.3237, 0.6208], ["H", "1a", 0.9692, 0.9249, 0.3107], ["H", "1a", 0.9146, 0.6909, 0.4923], ["Pd", "1a", 0.0722, 0.7137, 0.9074], ["C", "1a", 0.0238, 0.5358, 0.6401], ["C", "1a", 0.1065, 0.656, 0.5426], ["C", "1a", 0.2393, 0.487, 0.4805], ["C", "1a", 0.278, 0.5414, 0.7305], ["C", "1a", 0.4579, 0.8318, 0.7684], ["C", "1a", 0.6173, 0.0923, 0.3263], ["C", "1a", 0.68, 0.603, 0.044], ["C", "1a", 0.76, 0.934, 0.264], ["C", "1a", 0.794, 0.0475, 0.1606], ["C", "1a", 0.9053, 0.8702, 0.0908], ["O", "1a", 0.2041, 0.5234, 0.3808], ["O", "1a", 0.3737, 0.3292, 0.5192], ["O", "1a", 0.4005, 0.9434, 0.8501], ["O", "1a", 0.458, 0.2285, 0.2858], ["O", "1a", 0.462, 0.5069, 0.0805], ["O", "1a", 0.6429, 0.9561, 0.7217], ["O", "1a", 0.6694, 0.07, 0.4268], ["O", "1a", 0.7362, 0.4856, 0.9635]], "relaxed_in": "r²SCAN+rVV10", "starting_structure": "a measured one from the Crystallography Open Database"}, "values": {"filled_shells": {"N 2p": {"electrons_per_atom": 4.0, "centre_eV": -5.86, "lower_mark_eV": -8.6, "upper_mark_eV": -2.2}, "H 1s": {"electrons_per_atom": 0.6, "centre_eV": -5.91, "lower_mark_eV": -10.2, "upper_mark_eV": -2.9}, "Pd 4d": {"electrons_per_atom": 8.7, "centre_eV": -1.34, "lower_mark_eV": -5.1, "upper_mark_eV": -0.1}, "C 2p": {"electrons_per_atom": 2.5, "centre_eV": -5.61, "lower_mark_eV": -9.2, "upper_mark_eV": -2.8}, "O 2p": {"electrons_per_atom": 4.7, "centre_eV": -4.27, "lower_mark_eV": -8.4, "upper_mark_eV": -1.4}}, "shares_within_0.3_eV_of_the_valence_band_top_percent": {"Pd 4d": 67, "O 2p": 20, "N 2p": 3, "C 2p": 2, "the rest": 8}, "shares_within_0.3_eV_of_the_conduction_band_bottom_percent": {"Pd 4d": 50, "O 2p": 19, "N 2p": 18, "C 2p": 2, "H 1s": 1, "the rest": 10}, "shares_of_the_highest_filled_state_percent": {"Pd 4d": 58, "O 2p": 22, "N 2p": 5, "C 2p": 3, "H 1s": 1, "the rest": 11}, "shares_of_the_lowest_empty_state_percent": {"Pd 4d": 51, "O 2p": 18, "N 2p": 17, "C 2p": 2, "the rest": 11}}, "ground_state": {"method": "r²SCAN+rVV10", "program": "our DFT code", "energy_above_hull_meV_per_atom": 139, "magnetic_order": "none"}, "notes_on_the_results": {"notes": ["What a shell has below the lowest energy that is counted, as in the 2s bands of N, O and F, is left out, so its count can be short. That limit may run through a band here, so the marks and centres of H 1s may depend on it."]}, "run_times": {"this_property": ["Our DFT code, r²SCAN+rVV10 single point with density of states (37 atoms, 90 k-points, 660-point k-mesh for the density of states): 2.2 min on 16 vCPUs (AMD EPYC)."]}}